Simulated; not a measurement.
{"formula": "HfTiP2", "space_group": "P-3m1", "property": "electric field gradients and quadrupole couplings", "method": {"name": "r²SCAN", "program": "dft", "known_error": "In our tests on 74 crystals, 83 quadrupole couplings of various elements lay typically 10% from the measured ones, and within 25% four times in five, though small ones can be far off."}, "notes": ["The gradients are for atoms at rest. Vzz is the tensor's principal value of largest size. A coupling is the size of eQVzz/h, for the isotope's tabulated quadrupole moment Q (Stone, IAEA, INDC(NDS)-0833, 2021). A site's number counts its element's sites in the structure's order.", "Spin–orbit coupling is left out, which can move the gradients at and beside Hf. In our tests it moved some heavy elements' by next to nothing, and Bi's in Bi₂Se₃ by over half."], "caution": "Some of these results are doubtful; see the notes after them.", "values": {"sites": {"Hf": {"Vzz_1e21_V_per_m2": -7.61, "asymmetry": 0.0, "isotope": "177Hf", "quadrupole_coupling_size_MHz": 620, "highest_NQR_line_MHz": 133}, "Ti": {"Vzz_1e21_V_per_m2": -1.81, "asymmetry": 0.0, "Vzz_axis": "along c", "isotope": "49Ti", "quadrupole_coupling_size_MHz": 10.8, "highest_NQR_line_MHz": 2.31}, "P1": {"Vzz_1e21_V_per_m2": 1.2, "asymmetry": 0.0}, "P2": {"Vzz_1e21_V_per_m2": 1.16, "asymmetry": 0.0}, "P3": {"Vzz_1e21_V_per_m2": -0.17, "asymmetry": 0.0}}}, "structure": {"cell": {"a": 3.589, "c": 12.018}, "sites": [["Hf", "2d", "1/3", "2/3", 0.1237], ["Ti", "2d", "1/3", "2/3", 0.3907], ["P", "1a", 0, 0, 0], ["P", "1b", 0, 0, 0.5], ["P", "2d", "1/3", "2/3", 0.7383]], "relaxed_in": "r²SCAN", "starting_structure": "a calculated one from the Open Quantum Materials Database"}, "ground_state": {"method": "r²SCAN", "program": "dft", "energy_above_hull_meV_per_atom": 9, "magnetic_order": "none"}, "notes_on_the_results": {"notes": ["At Hf, P1, P2 and P3, a coarser mesh of k-points may change the gradient by up to a quarter, or by 0.04 × 10²¹ V/m² where it is small."]}, "run_times": {"this_property": ["r²SCAN single point with electric field gradients, 2 runs (8 atoms): 7 s (1,800 k-points) and 15 s (3,549 k-points) on 16 vCPUs (AMD EPYC)."]}}